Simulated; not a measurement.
{"step": "N2H4* → 2 NH2*", "face": "Ru(10-15)", "about": "Part of a network of reactions for the thermal atomic layer deposition of Ru on itself. The slab was cut from the crystal at rev-vdW-DF2's lattice (a = 2.711, c = 4.276 Å), and is 7.2 Å thick, with its lowest 50% of atoms held. It has narrow (0001) terraces, between steps of both close-packed sorts. In rev-vdW-DF2's tests of this slab with Cl, CO and an adatom, a finer k-mesh than the energies' moved an energy of adsorption by up to 0.01 eV (0.6%), a wider cell (where the site was the same) by 0.01 eV (0.6%), and more held layers by 0.13 eV (7.0%), where the percentages are of those energies' mean size.", "method": "Plane-wave PAW DFT in our DFT code. rev-vdW-DF2 made the structures and vibrations, from starts that learned potentials proposed, and r²SCAN+rVV10, optB88-vdW and RPBE are single points on those structures. optB88-vdW is close kin to rev-vdW-DF2, so their agreement shows little, and RPBE has no dispersion, so it binds large fragments too weakly. A star marks what is adsorbed. Each fragment is alone in its cell on a clean face, where a film that grows is crowded and rough. Energies are electronic, with no zero-point energy unless they say so. The slab is Ru80, with its lowest 40 atoms held, in a cell of 1.35 nm² by 22.5 Å, with a dipole correction. Its k-mesh is 2×2 shifted for structures and 3×3 for energies, which are extrapolated from a Gaussian smearing of 0.2 eV. Each energy had a search for lower electronic states. rev-vdW-DF2's also tested for a magnet, and the other methods have spin only where it found one. Wavenumbers are with the slab held still, so by the reduced mass the stretch of a bond to one of its atoms is too low, by up to about half where that atom is much the lighter. Reactants and products are each at their lowest found, and apart, from runs that aren't among those timed here. Free molecules and solids were relaxed in rev-vdW-DF2 too, in cells and meshes of their own, and each method has one cutoff for them and the slab. Atoms count as bonded within 1.22 times the sum of their covalent radii plus 0.1 Å, and hollows of different stacking aren't told apart.", "search": "The learned potential PET-MAD began 18 scans and 40 guesses with the bonds half made, and refined the lowest, which it also tried at 24 other places. Another learned potential climbed from 32 copies of the lowest tops. DFT tried 2 of the lowest paths, and a lower one may exist. Moves between sites and conformers are taken to be faster than the step. One calculator jumped between all these structures, which is the likely cause of any warning on its trajectory's energy.", "known_errors": ["Against 15 barriers of small molecules on Ru, Rh, Ir and NiAl, derived from measurements (three are those of functionals that match molecular beams, one of them RPBE), the mean absolute error was 0.41 eV (46% of the mean size) in rev-vdW-DF2, 0.50 (55%) in r²SCAN+rVV10, 0.35 (39%) in optB88-vdW and 0.16 (18%) in RPBE. On average rev-vdW-DF2 put the 7 from the gas 0.56 eV (77%) too low, the 5 splittings on the surface 0.29 eV (31%) too low and the 3 recombinations 0.28 eV (22%) too high. In rev-vdW-DF2, 29 differences between them of over 0.2 eV (0.87 on average) were 58% off, and 86% had the right sign. So rev-vdW-DF2 missed our pass mark (0.2 eV and 25%, with differences under 50% off and 85% right in sign). RPBE met it. Trends between faces are barely tested. No measured case had a halogen, a precursor or a large ligand, or was on Mo or a silicide.", "A random 162 steps were searched again on PET-MAD alone, about three times as hard and from another seed. In rev-vdW-DF2 its top was over 0.1 eV lower (about 14% of a typical barrier) in 24, and that much higher in 11. Only 10 of the lower ones were converged saddles that lead to the products, and those were at most 0.5 eV lower.", "As a test of the program alone, VASP made r²SCAN+rVV10 single points on the same structures for 1099 steps of smaller fragments without spin. Its barriers differed from our DFT code's by a mean 0.004 eV (0.6% of their mean size), and by at most 0.03."], "outcome": "The top is a saddle that was converged on DFT's forces, with a negative curvature along its mode. DFT relaxations from its two sides gave the structures before and after it. Those could stop at 0.05 eV/Å, so either may be a shelf and no true minimum.", "top_above_the_reactants_eV": {"rev-vdW-DF2": 0.3, "r²SCAN+rVV10": 0.39, "optB88-vdW": 0.26, "RPBE": 0.27, "range": "0.13 eV, 43% of their mean size (0.13 eV without RPBE)"}, "top_above_the_free_molecule_eV": {"rev-vdW-DF2": -1.74, "r²SCAN+rVV10": -1.85, "optB88-vdW": -1.74, "RPBE": -0.92, "range": "0.93 eV, 60% of their mean size (0.11 eV without RPBE)", "signs": "agree"}, "reaction_energy_eV": {"rev-vdW-DF2": -2.42, "r²SCAN+rVV10": -2.54, "optB88-vdW": -2.46, "RPBE": -2.49, "range": "0.12 eV, 5% of their mean size (0.12 eV without RPBE)", "signs": "agree"}, "rates": {"about": "By transition-state theory, at kT/h over the highest in free energy of the top and the two sides, with no tunnelling, diffusion or count of equivalent paths. Where two fragments meet, a constant is per site, and is to be multiplied by both coverages. The adsorbate's atoms vibrate harmonically on a rigid slab, with imaginary modes and those under 50 cm⁻¹ raised to that, which understates the entropy of what is loosely bound.", "°C": [200, 300, 400], "forward": {"rev-vdW-DF2_zero_point_change_to_the_top_eV": -0.1, "rev-vdW-DF2_prefactor_over_the_top_at_300_°C_per_s": "1.2e+13", "log10_rate_constant_per_s": {"rev-vdW-DF2": [10.9, 11.3, 11.7], "r²SCAN+rVV10": [9.9, 10.6, 11.0], "optB88-vdW": [11.3, 11.7, 12.0], "RPBE": [11.2, 11.6, 11.9], "range": [1.4, 1.1, 1.0], "range_without_RPBE": [1.4, 1.1, 1.0]}}, "backward": {"rev-vdW-DF2_zero_point_change_to_the_top_eV": -0.01, "rev-vdW-DF2_prefactor_over_the_top_at_300_°C_per_s": "9.1e+12", "log10_rate_constant_per_s": {"rev-vdW-DF2": [-15.9, -10.9, -7.3], "r²SCAN+rVV10": [-18.2, -12.7, -8.9], "optB88-vdW": [-15.9, -10.9, -7.3], "RPBE": [-16.4, -11.2, -7.6], "range": [2.3, 1.8, 1.6], "range_without_RPBE": [2.3, 1.8, 1.6]}}, "from_the_gas": {"about": "Of an ideal gas that is trapped at every collision, and then either leaves or takes this step, on 15 sites a nm².", "collisions_per_site_and_s_at_10_Pa": [14000.0, 13000.0, 12000.0], "log10_chance_per_collision": {"rev-vdW-DF2": [0.0, 0.0, 0.0], "r²SCAN+rVV10": [0.0, 0.0, 0.0], "optB88-vdW": [0.0, 0.0, 0.0], "RPBE": [0.0, 0.0, 0.0], "range": [0.0, 0.0, 0.0], "range_without_RPBE": [0.0, 0.0, 0.0]}}}, "in_rev-vdW-DF2": {"apart": {"N2H4*": "N to 1 Ru (×2)", "NH2*": "N to 2 Ru"}, "along_the_path": {"before": {"eV_against_the_top_on_the_structures_mesh": -0.28, "parting_N1–N4_Å": 1.48, "bonded": "N to 1 Ru (×2)"}, "top": {"eV_against_the_top_on_the_structures_mesh": 0.0, "parting_N1–N4_Å": 1.81, "bonded": "N to 1 Ru (×2)"}, "after": {"eV_against_the_top_on_the_structures_mesh": -2.73, "parting_N1–N4_Å": 5.38, "bonded": "N to 2 Ru (×2)"}}, "at_the_top": {"bonds_to_the_slab_Å": {"N1–Ru(s)": [2.05], "N4–Ru(s)": [2.05]}, "own_bonds_Å": {"N1–H2": 1.03, "N1–H3": 1.03, "N1–N4": 1.81, "N4–H5": 1.03, "N4–H6": 1.03}, "bader_charge_e": -0.05, "bader_charges_e": {"N1": -0.8, "H2": 0.38, "H3": 0.39, "N4": -0.8, "H5": 0.39, "H6": 0.38}, "work_function_eV": {"clean": 4.87, "with_it": 4.03}, "d_band_centre_of_the_bonded_atoms_when_clean_eV": -1.32, "largest_move_of_a_slab_atom_Å": 0.07, "wavenumbers_cm-1": "488i 70 101 164 408 418 525 528 826 881 922 926 1426 1455 3287 3292 3411 3413", "structure_Å": "N1 0.00 0.00 1.69; H2 0.46 -0.20 2.58; H3 -0.97 -0.33 1.70; N4 -0.20 1.80 1.69; H5 -1.22 1.92 1.70; H6 0.20 2.10 2.58; Ru(s) 0.97 -0.31 -0.09; Ru(s) 0.69 2.32 -0.09"}}, "notes": ["No barrier was sought between the gas and its adsorbed state."], "run_times": ["a search for a fragment's poses with the learned potential PET-MAD (86 atoms): 300 s on 16 vCPUs (Intel Xeon).", "a search for a step's saddles with the learned potential PET-MAD (86 atoms): 1,268 s on 16 vCPUs (AMD EPYC).", "rev-vdW-DF2 search for a saddle and its ends in our DFT code, with the learned potential PET-MAD choosing the steps (86 atoms): 640 s on 16 vCPUs (AMD EPYC).", "rev-vdW-DF2 relaxation of a slab in our DFT code (80 atoms): 45 s on 16 vCPUs (AMD EPYC).", "rev-vdW-DF2 single point on a slab in our DFT code, with a search for lower electronic states, 3 runs (80 to 86 atoms): 29 to 407 s each on 16 vCPUs (AMD EPYC).", "r²SCAN+rVV10 single point on a slab in our DFT code, with a search for lower electronic states, 2 runs (80 to 86 atoms): 156 to 474 s each on 16 vCPUs (AMD EPYC, Intel Xeon).", "optB88-vdW single point on a slab in our DFT code, with a search for lower electronic states, 2 runs (80 to 86 atoms): 54 to 62 s each on 16 vCPUs (AMD EPYC).", "RPBE single point on a slab in our DFT code, with a search for lower electronic states, 2 runs (80 to 86 atoms): 37 to 50 s each on 16 vCPUs (AMD EPYC).", "searches for saddles and their ends with a learned potential, and not DFT (86 atoms): 15 s on one shared H100.", "rev-vdW-DF2 force constants of an adsorbate by finite differences in our DFT code (86 atoms): 830 s on 16 vCPUs (AMD EPYC)."]}